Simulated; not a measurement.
{"formula": "SrYCuTe3", "space_group": "Cmcm", "property": "electronic permittivity and Born charges", "method": {"name": "HSE06 perturbation theory, with the ions held, on the structure from r²SCAN+rVV10", "program": "dft", "known_error": "In our tests of HSE06 on 19 crystals without moments, the electronic permittivity was typically 2% from the measured one, and at worst 35% too low."}, "notes": ["The indices and the reflectance, at normal incidence, hold well below the gap and above the vibrations, and the polarisability is by Clausius and Mossotti's relation. A single permittivity is a mean over directions, and the single index and the reflectance follow from the mean electronic permittivity. The principal indices are listed lowest first, and the birefringence is their spread.", "Tensors have x along a and y in the plane of a and b, and a Born tensor is that of the atom at its site's listed position, with a row for each direction of the field. An element's sites are numbered in the structure's order.", "The structure's stability wasn't tested in HSE06.", "The values leave out spin–orbit coupling.", "The remaining notes are on the crystal's structure and ground state.", "r²SCAN+rVV10 puts Cu's and Ag's filled d levels too high, so such a compound's gap is typically 0.6 to 1.1 eV too narrow, and can close.", "With spin–orbit coupling a gap in r²SCAN+rVV10 is usually too narrow, so it needn't be nearer the real one than the gap without."], "caution": "Some of these results are doubtful; see the notes after them.", "values": {"electronic_permittivity": 7.75, "refractive_index": 2.78, "principal_refractive_indices": [2.688, 2.83, 2.83], "birefringence": 0.141, "reflectance_below_the_gap": 0.222, "electronic_polarisability_Å3_per_formula_unit": 29.1, "electronic_permittivity_tensor": [[8.01, 0, 0], [0, 7.23, 0], [0, 0, 8.01]], "born_charges_e": [{"site": "Sr", "mean": 2.89, "tensor": [[2.66, 0, 0], [0, 3.38, 0], [0, 0, 2.64]]}, {"site": "Y", "mean": 3.71, "tensor": [[4.33, 0, 0], [0, 2.45, 0.35], [0, 0.29, 4.35]]}, {"site": "Cu", "mean": 0.57, "tensor": [[0.64, 0, 0], [0, 0.52, 0], [0, 0, 0.54]]}, {"site": "Te1", "mean": -2.38, "tensor": [[-2.0, 0, 0], [0, -2.03, 0], [0, 0, -3.12]]}, {"site": "Te2", "mean": -2.39, "tensor": [[-2.82, 0, 0], [0, -2.16, 0.29], [0, 0.41, -2.21]]}]}, "structure": {"cell": {"a": 4.326, "b": 14.418, "c": 11.304}, "sites": [["Sr", "4c", 0, 0.2458, 0.25], ["Y", "4a", 0, 0, 0], ["Cu", "4c", 0, 0.5297, 0.25], ["Te", "4c", 0, 0.9214, 0.25], ["Te", "8f", 0, 0.3587, 0.5659]], "relaxed_in": "r²SCAN+rVV10", "starting_structure": "a calculated one, made by putting other elements into a structure from the Materials Project or the Crystallography Open Database and relaxing it with the learned potential PET-OMat"}, "ground_state": {"method": "r²SCAN+rVV10", "program": "dft", "energy_above_hull_meV_per_atom": 0, "magnetic_order": "none"}, "notes_on_the_results": {"notes": ["Those differ slightly, which adds to the error of any difference between the runs, and can by itself fail a check.", "The field's first k-mesh was too coarse, so HSE06's response is from a finer one.", "Where the gap without exact exchange is narrow or closed, as it is here, HSE06's electronic permittivity can be far off."]}, "run_times": {"this_property": ["HSE06 single point (12 atoms, 24 k-points): 30 s on 16 vCPUs (AMD EPYC).", "HSE06 DFPT permittivity and Born charges with their ground state (12 atoms, 24 k-points): 15 min on 32 vCPUs (AMD EPYC).", "r²SCAN DFPT permittivity and Born charges with their ground state (12 atoms, 24 k-points): 88 s on 16 vCPUs (AMD EPYC).", "r²SCAN DFPT permittivity and Born charges with their ground state (12 atoms, 80 k-points, 240-point k-mesh for the density and further k-points of its own for the field's response): 2.4 min on 16 vCPUs (AMD EPYC).", "HSE06 DFPT permittivity and Born charges with their ground state (12 atoms, 96 k-points, further k-points of its own for the field's response): 5.1 min on 32 vCPUs (AMD EPYC).", "Together these used 12 vCPU-hours."]}}